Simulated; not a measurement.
{"material": "P4₁2₁2 SiO₂(101) on monolayer MoSe₂", "what": "A dielectric film's permittivity, and the inverse capacitance of its ideal interface, calculated in r²SCAN+rVV10", "check_against_measurements": "The interface capacitance from this method failed its check against measurements, so it is only an ideal, abrupt interface's and shouldn't be taken for a real device's. On six measured capacitors it did worse than guessing, being about 60 m²/F too low for two of amorphous Al₂O₃, for which sapphire stood in, and from 7 too low to 9 too high for the others. The permittivities were far better than guessing, but also missed the bars that were set beforehand: the static one through a few crystals with soft modes, and the electronic one narrowly.", "cell": {"method": "Both lattices are from r²SCAN+rVV10 in VASP, and the channel is strained to fit the film. This is the pair's smallest fit, whose faces needn't be those that would grow. The learned potential PET-MAD, with D3's dispersion, relaxed 32 placings and chose the endings and how the two lie, on a thicker channel that was then cut to one layer. r²SCAN+rVV10 in our DFT code then relaxed the stack to 0.01 eV/Å, within any symmetry that it nearly had, and with the channel's furthest plane of atoms held where that potential left it. The DFT runs have no spin. It wasn't searched for unstable modes, and nothing tests whether the two would react.", "film": {"bulk_lattice_lengths_A": [4.954, 4.954, 6.855], "atoms": 144, "thickness_between_outer_atoms_A": 22.5, "plane_at_the_interface_before_relaxing": "2 O"}, "channel": {"bulk_lattice_lengths_A": [3.31, 3.31, 13.126], "atoms": 27, "thickness_between_outer_atoms_A": 3.5, "plane_at_the_interface_before_relaxing": "9 Se", "strain_in_the_plane": "−0.2% and −1.7%"}, "shortest_distance_across": "2.42 Å, from the channel's Se to the film's O"}, "warnings": ["The film meets the channel with a bare cut of its crystal, whose atoms lack neighbours. A real, passivated face may lie further off, and each Å of vacuum adds 11.3 m²/F."], "definitions": "The permittivity is along the film's normal. For a film of thickness t, 1/C per area is t/(ε ε₀) plus this one interface's inverse capacitance, and a capacitor's other interface adds its own. t counts from where the film would begin if all its atoms had the density of its middle, and each Å by which that plane is moved into the film adds 11.29/ε m²/F. A negative value only means that the film acts thinner than t. The added oxide thickness is the same quantity in Å of SiO₂. The channel's quantum capacitance is left out, and is a further term in series, which can be far larger. Here t counts from 1.33 Å above the channel's highest atom. Our DFT code's own output counts t from the input's dielectric_boundary, midway between the two sides, so it prints another value.", "with_relaxed_ions": {"method": "r²SCAN+rVV10, on 3×3 k-points with 0.026 eV of Fermi–Dirac smearing. A charged sheet over the film draws in 3×10¹² electrons per cm², and the values come from a straight line through the potential's change in the film. The ions relax in its field, at 0 K, with the film free along its normal and in shear but clamped in its plane. Constant forces cancel those that the first relaxation left.", "program": "Our DFT code (PAW, 500 eV)", "known_error": "The permittivity was a median of 4% from measurements at room temperature, on 39 crystals, but four of the five measured above 30 came out 18 to 110% too high. The inverse capacitance failed its check, and in trials on about 40 stacks a thicker film, a tighter relaxation or an electrode's finer k-mesh moved it by up to 0.8 m²/F, but for one that then fell into another structure.", "warnings": ["Some of these results are doubtful; see the notes after them."], "why_null": "The inverse capacitance's own estimated error is 1.4 m²/F.", "errors_from_the_lines_bend_and_any_leak_alone": {"permittivity": 0.2, "inverse_capacitance_m2_per_F": 1.0}, "static_permittivity": 4.09, "inverse_interface_capacitance_m2_per_F": null, "added_oxide_thickness_A": null, "notes_on_the_results": {"warnings": ["The gate stack's results may be inaccurate because the permittivity varies by 4.1% near the middle of the film. Use a thicker film of one material."]}}, "with_frozen_ions": {"method": "r²SCAN+rVV10, on 3×3 k-points with 0.026 eV of Fermi–Dirac smearing. A charged sheet over the film draws in 3×10¹² electrons per cm², and the values come from a straight line through the potential's change in the film. The ions are frozen.", "program": "Our DFT code (PAW, 500 eV)", "known_error": "The permittivity was 5% too high on average, against 36 measured crystals. This inverse capacitance wasn't compared with measurements. A k-mesh twice as fine moved it by up to 0.3 m²/F on ten electrodes. VASP repeated it within 0.5 on five of the six stacks that had a value in both codes.", "warnings": ["Some of these results are doubtful; see the notes after them."], "errors_from_the_lines_bend_and_any_leak_alone": {"permittivity": 0.03, "inverse_capacitance_m2_per_F": 0.7}, "electronic_permittivity": 2.26, "inverse_interface_capacitance_m2_per_F": -1.6, "added_oxide_thickness_A": -0.6, "notes_on_the_results": {"warnings": ["The gate stack's results may be inaccurate because the permittivity varies by 1.2% near the middle of the film. Use a thicker film of one material."]}}, "bulk_crystal": {"method": "The dielectric response of the film's bulk crystal in r²SCAN+rVV10, along the film's normal, at 0 K and in a fixed cell", "program": "our DFT code", "known_error": "Against measurements, the electronic value was 5% too high on average (41 crystals). The static one was a median of 5% off (43), but up to 60% too high where a mode is soft, and over three times too high in rutile.", "pressure_at_this_lattice_GPa": -0.6, "static_permittivity": 4.01, "electronic_permittivity": 2.25}, "structure": {"about": "As relaxed above. The first 144 atoms are the film's.", "cell_in_the_plane_A": [[4.954, 8.458], [-4.954, 8.458]], "symbols": "O Si O O Si O O Si O O Si O O Si O O Si O O Si O O Si O O Si O O Si O O Si O O Si O O Si O O Si O O Si O O Si O O Si O O Si O O Si O O Si O O Si O O Si O O Si O O Si O O Si O O Si O O Si O O Si O O Si O O Si O O Si O O Si O O Si O O Si O O Si O O Si O O Si O O Si O O Si O O Si O O Si O O Si O O Si O O Si O O Si O O Si O O Si O O Si O Se Mo Se Se Mo Se Se Mo Se Se Mo Se Se Mo Se Se Mo Se Se Mo Se Se Mo Se Se Mo Se", "positions_A": "-0.24 10.47 33.88; -0.21 11.62 32.86; -0.58 13.22 33.29; 1.27 3.40 32.11; 1.79 7.99 32.96; 0.39 15.72 32.81; 2.90 7.01 33.52; -0.87 14.66 32.71; -1.19 11.33 31.53; -2.79 9.30 32.30; -2.69 10.78 31.49; -1.32 14.69 31.16; 1.81 1.87 30.02; -1.30 14.52 29.56; 3.10 7.44 28.93; 0.21 5.75 28.97; 1.12 1.83 28.57; -0.28 9.54 28.60; -2.77 9.55 27.60; -1.44 8.67 27.88; -2.30 13.32 29.14; 0.81 3.33 28.05; 1.32 4.85 28.23; 3.98 8.01 26.52; 1.65 5.44 26.76; -0.36 8.66 25.06; -0.09 10.25 25.15; -3.90 8.02 24.89; 1.92 4.78 25.31; 0.53 12.77 24.73; 3.02 3.60 25.41; -0.61 11.66 24.57; 3.53 8.27 23.92; 2.53 5.87 24.29; 2.19 7.37 23.80; -0.97 11.53 23.00; 1.67 7.36 22.28; -0.46 11.54 21.47; -0.09 13.04 20.98; 0.87 2.17 21.53; 1.72 7.22 20.68; 0.25 15.46 20.13; 2.75 6.06 20.27; 4.29 5.69 19.94; -1.66 11.05 20.53; -2.76 8.72 20.20; -3.06 10.30 20.31; -0.58 13.61 18.42; 1.25 2.38 18.94; -1.15 14.02 16.96; 3.29 7.08 16.97; 0.07 5.55 16.20; 0.84 1.79 17.50; -0.40 9.31 17.75; -2.90 9.40 16.87; -1.50 8.62 16.79; 2.56 4.61 16.59; 0.48 3.00 16.50; 1.12 4.36 15.91; -0.93 8.71 15.29; 1.30 4.18 14.32; -0.50 8.18 13.84; -0.71 9.50 12.87; -3.93 7.58 13.71; 1.43 4.22 12.74; 0.08 11.84 11.97; -2.45 11.53 12.32; -1.10 10.76 12.01; 3.48 7.23 13.11; 1.71 5.68 12.19; 1.94 7.29 12.54; -2.70 8.13 11.43; -0.26 2.05 33.87; -0.20 3.18 32.83; -0.55 4.79 33.25; 1.27 11.87 32.14; -3.18 7.96 32.94; 0.40 7.30 32.82; -2.05 7.00 33.48; -0.84 6.22 32.67; 3.76 11.37 31.51; 2.20 9.32 32.30; 2.27 10.80 31.50; -1.26 6.28 31.12; 1.79 10.36 30.03; -1.27 6.08 29.52; -1.82 7.45 28.86; 0.19 14.21 29.03; 1.12 10.32 28.58; -0.27 1.03 28.61; 2.19 9.55 27.63; 3.49 8.64 27.92; -2.29 4.89 29.14; 0.83 11.82 28.04; 1.31 13.34 28.26; -0.91 8.09 26.47; 1.60 13.98 26.80; 4.55 8.63 25.14; 4.71 10.22 25.29; 1.03 7.94 24.75; 1.91 13.33 25.35; 0.53 4.22 24.73; 3.00 12.15 25.50; -0.68 3.17 24.65; -1.46 8.36 23.90; 2.54 14.42 24.34; -2.80 7.46 23.87; -1.09 2.99 23.10; -3.45 7.47 22.40; -0.51 3.02 21.60; -0.22 4.54 21.12; 0.83 10.58 21.34; -3.27 7.33 20.81; 0.26 6.86 20.09; -2.24 6.14 20.50; -0.77 5.63 20.07; 3.35 10.86 20.61; 2.15 8.63 20.05; 1.94 10.22 20.21; -0.90 5.00 18.58; 1.48 10.83 18.79; -1.27 5.57 17.12; -1.78 7.10 17.25; 0.04 13.88 15.87; 0.91 10.20 17.42; -0.47 0.86 17.66; 2.04 9.33 16.66; 3.48 8.63 16.59; -2.41 4.66 16.45; 0.51 11.41 16.43; 1.16 12.71 15.74; 4.12 8.83 15.12; 1.44 12.35 14.19; 4.54 8.29 13.66; -0.41 1.15 12.67; 1.02 7.68 13.85; 1.47 12.44 12.59; 0.05 3.70 12.04; 2.58 11.38 12.04; -0.87 2.42 11.86; -1.44 6.94 13.40; -3.26 5.51 12.14; -2.85 7.07 12.57; 1.67 8.28 11.36; -0.26 7.47 6.02; -0.26 9.34 7.71; -0.28 7.44 9.37; 1.38 4.64 6.04; 1.38 6.53 7.69; 1.39 4.65 9.33; -1.92 10.28 6.03; -1.91 12.16 7.70; -1.83 10.29 9.45; 1.38 10.28 6.02; 1.38 12.17 7.66; 1.37 10.29 9.34; 3.02 7.47 6.02; 3.01 9.34 7.71; 3.06 7.43 9.34; -0.29 13.08 6.00; -0.28 14.99 7.60; -0.26 13.16 9.31; -1.91 4.63 6.00; -1.93 6.54 7.66; -1.93 4.68 9.33; -0.27 1.82 6.03; -0.28 3.71 7.70; -0.34 1.86 9.44; -3.57 7.47 6.00; -3.57 9.34 7.74; -3.61 7.42 9.31"}, "run_times": ["structure search with the learned potential PET-MAD and D3 (198 atoms): 455 s on 16 vCPUs (Intel Xeon).", "r²SCAN+rVV10 relaxation of the stack in our DFT code (171 atoms): 954 s on 32 vCPUs (AMD EPYC).", "r²SCAN+rVV10 gating of the stack with frozen ions in our DFT code (171 atoms): 980 s on 16 vCPUs (AMD EPYC).", "r²SCAN+rVV10 gating of the stack with relaxed ions in our DFT code (171 atoms): 7,681 s on 32 vCPUs (AMD EPYC).", "r²SCAN+rVV10 dielectric response of the bulk crystal in our DFT code (12 atoms): 39 s on 16 vCPUs (AMD EPYC)."]}